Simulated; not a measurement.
{"formula": "Rb3GeSe3", "space_group": "C2/m", "property": "electric field gradients and quadrupole couplings", "method": {"name": "r²SCAN+rVV10", "program": "dft", "known_error": "In our tests on 74 crystals, 83 quadrupole couplings of various elements lay typically 10% from the measured ones, and within 25% four times in five, though small ones can be far off."}, "notes": ["The gradients are for atoms at rest. Vzz is the tensor's principal value of largest size. A coupling is the size of eQVzz/h, for the isotope's tabulated quadrupole moment Q (Stone, IAEA, INDC(NDS)-0833, 2021). A site's number counts its element's sites in the structure's order.", "The remaining notes are on the crystal's structure and ground state.", "The gap in r²SCAN+rVV10 is typically 20 to 30% too narrow, by our tests."], "values": {"sites": {"Rb1": {"Vzz_1e21_V_per_m2": 4.89, "asymmetry": 0.71, "Vzz_axis": "at 79° to its shortest bond (to Se)", "isotope": "87Rb", "quadrupole_coupling_size_MHz": 15.8, "highest_NQR_line_MHz": 8.54}, "Rb2": {"Vzz_1e21_V_per_m2": -4.5, "asymmetry": 0.12, "Vzz_axis": "towards a neighbouring Se", "isotope": "87Rb", "quadrupole_coupling_size_MHz": 14.5, "highest_NQR_line_MHz": 7.28}, "Rb3": {"Vzz_1e21_V_per_m2": -3.13, "asymmetry": 0.76, "Vzz_axis": "towards a neighbouring Se", "isotope": "87Rb", "quadrupole_coupling_size_MHz": 10.1, "highest_NQR_line_MHz": 5.53}, "Ge": {"Vzz_1e21_V_per_m2": -3.55, "asymmetry": 0.04, "isotope": "73Ge", "quadrupole_coupling_size_MHz": 16.8, "highest_NQR_line_MHz": 2.8}, "Se1": {"Vzz_1e21_V_per_m2": 34.4, "asymmetry": 0.09}, "Se2": {"Vzz_1e21_V_per_m2": 33.2, "asymmetry": 0.06}}}, "structure": {"cell": {"a": 9.294, "b": 13.208, "c": 8.609, "beta": 115.82}, "sites": [["Rb", "4e", 0.25, 0.25, 0], ["Rb", "4h", 0, 0.1645, 0.5], ["Rb", "4i", 0.2837, 0, 0.3185], ["Ge", "4i", 0.3863, 0, 0.8517], ["Se", "4i", 0.1372, 0, 0.8674], ["Se", "8j", 0.0959, 0.3534, 0.2972]], "relaxed_in": "r²SCAN+rVV10", "starting_structure": "a calculated one, made by putting other elements into a structure from the Materials Project or the Crystallography Open Database and relaxing it with the learned potential PET-OMat"}, "ground_state": {"method": "r²SCAN+rVV10", "program": "dft", "energy_above_hull_meV_per_atom": 0, "magnetic_order": "none"}, "run_times": {"this_property": ["r²SCAN+rVV10 single point with electric field gradients (14 atoms, 84 k-points): 9 s on 16 vCPUs (AMD EPYC)."]}}